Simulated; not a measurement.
{"film": "amorphous In–Ge oxide (In:Ge = 5:1)", "defect": "a proton", "series": "Protons in whole cells of amorphous oxides, from film to film", "method": "Plane-wave PAW DFT in our DFT code, at the one k-point (¼, ¼, ¼) and at the film's own fixed lattice. r²SCAN found the structures, with the middle of a smooth cutoff at 330 eV in the searches and then at 540 eV. HSE06, DD-PBE0 and HISS are single points at those structures, at 510 eV. DD-PBE0 has 1/ε∞ = 0.26 of exact exchange, by the film's calculated ε∞, and HISS is a double range-separated hybrid. An even number of electrons was relaxed without spin, and then tested for a lower magnetic state in r²SCAN, but not in the hybrids. \"HSE06, relaxed\" has each structure converged again in HSE06. The search alone was at the k-point (½, ½, ½). A site is named by the metals about its O in the perfect film. The proton was relaxed from three starts on every O, and from more on the lower ones, with no anneal of the film. The hydride was relaxed in holes throughout the cell, and again about the lowest. A minimum or a hop wasn't kept if its atoms that move over 0.5 Å are 20 or more, and form a chain across the cell, and so join their own images. A glass can relax for good when it's disturbed. So at low or limiting minima the defect was undone and the film relaxed, and any gain of over 0.05 eV was added back there, and at each minimum that is nearer to that film than to the first. That test can miss a gain, so a low site may still owe some of its depth to one. It can also find a gain that a form hadn't taken, which puts that form too high. At −1, H was also searched throughout the cell as a hydroxyl beside two electrons that metals trap, mostly by drawing two metals together as the O between them made way, or by making room for a lone pair on any Sn, Sb or Ge. That search was at (¼, ¼, ¼), and passed over any form whose undoing left the glass itself lower. Each such form has its own correction for images. It had no hops, so how fast it arises is unknown. Hops between those minima were then tried in rounds, the likeliest to carry the flow first, by nudged elastic bands or from guessed saddles, and each saddle was converged and relaxed down both sides. It gets the lesser of their gains, and lies no lower than either. A converged elastic band also joins its own ends, at its top, and a low one that failed to was run longer, with twice the images. A band can step over a narrow saddle or a gain, or pass through a minimum or a hop that spans the cell, and so may join its ends too low. The search paired only minima whose O lie within 3.5 Å in the perfect film, and tried at most two hops between two O. But the film can shift two O together, so a last stage also allowed pairs whose O lie further apart, and any hop that was guessed to be low. It tried those that were likely to lower the way across, in up to six rounds. The long-range barrier is the top of the lowest way that was found from a site to its own periodic image, over the cell's lowest site, without the zero-point energy. The diffusivity D is that of one defect in equilibrium on the whole periodic network, as the mean of three axes. The search aims at the lowest way in any direction, so D is often that of one channel, which repeats from cell to cell. Rates are from harmonic transition-state theory with quantum modes and no thermal expansion, times Skodje and Truhlar's tunnelling factor for a parabolic barrier. A prefactor is one saddle's rate divided by exp(−barrier/kT), so it includes the zero-point energy, which the barrier leaves out. Every method's rate has r²SCAN's prefactor, in which any other mode within 15 cm⁻¹ of zero counts as 15. The modes are the whole cell's, at the search's settings. A site's share of the time includes its vibrations' free energy, and a rate from the lowest site counts only for that site's share. Only the sites and saddles that matter most were converged at 540 eV, and have their own hybrids and modes. The rest keep the search's energies, moved as those moved on average, though a hybrid can reorder them by a few tenths of an eV. A step's free energy is never taken as lower than that of either end. Where unconverged minima more than halved D in that way, the weightiest were converged too. A missed hop would make D too low, and a missed deeper site too high. A real film also has rarer and deeper sites than one cell, and other defects that trap, so fewer defects should move more slowly there. A formation energy has the Fermi level at the same method's conduction edge, with the atoms at rest, counts O from ½O₂ and H from ½H₂, and has Kumagai and Oba's correction for a charge's images, as the mean over the cell's converged structures at that charge. The level is the Fermi level at which the lowest forms that were found at the two charges tie, wherever they lie in the cell. It's counted from that edge, so one in the gap is negative. D at the edge is for the Fermi level at the conduction edge, if the proton freely becomes the cell's lowest hydride or, where that was searched, its lowest hydroxyl beside two trapped electrons, which are assumed not to move. It counts H's own three modes in each. A hydride can in fact hop, which may raise it by several decades where the (+1/−1) level is in the gap, while a lower form at −1 would lower it. A metal counts as bonded to O and to H within 2.65 and 2.45 Å for In and 2.35 and 2.1 Å for Ge. A bond to O is broken or made if it passes that by 0.15 Å on both sides.", "film's_making": "The film is modelled by 6 cubic and periodic cells of 155 atoms, with no surface and no hydrogen of their own. They're fully oxidised (In at +3, Ge at +4), so no cation dopes them, and they have no carriers. A learned potential cooled each from a melt, at 30 K/ps from 1,900 to 700 K, at no pressure. Its cations began mixed at random, and cells so small can't show whether they would separate. 1 more of this film's cells was dropped for beginning to crystallise. r²SCAN relaxed the cells to zero pressure, though a cube keeps a shear stress, mostly of 1 to 2 GPa, and aged them: it put a vacancy (neutral, and +2) or a proton at each O, or a hydride beside each metal atom, relaxed, undid that and relaxed again, and kept forms that were over 0.04 eV lower with no O–O or metal–metal bond. A wider search can still find lower ones. A sputtered or ALD film isn't made so, and its structure may differ.", "known_errors": "The following tests are of the same methods in amorphous In–Ga–Zn oxides, and not in this film. In six cells of different compositions, r²SCAN's search went on with more starts at every O and about 70% more hops, but within its limits on which minima it pairs. That moved the barrier by at most 0.04 eV (3%), and D at 300 °C by at most 0.4 of a decade. An anneal by a learned potential, of 32 ps at up to 900 K, then led to a deeper site in two, by 0.12 and 0.18 eV (9 and 15% of the barrier, and about a decade in D), or in all six, by up to 0.5, if changes that span the cell count. In 14 cells the lowest site and the two weightiest saddles were converged again in a cell eight times as large, in r²SCAN at the lower cutoff and with no new search. The heights of 27 saddles moved by 0.12 eV (root mean square; 9% of the mean barrier), and by up to 0.3, while 1 didn't converge. None of those cells was of lowered density. Some of a site's depth in a hybrid may be a gain of the film's that r²SCAN lacks. The remaining tests were of single hops in such films. At the full cutoff and with opposite finite differences, 12 hops' r²SCAN prefactors moved by 0.08 of a decade (root mean square; 20%), but the harmonic approximation itself wasn't tested. At the same structures, 31 r²SCAN barriers differed in VASP by 0.05 eV (root mean square; 6%). Against the RPA at the same structures, 36 barriers of defects with H were on average 12% lower in r²SCAN, and 7 to 8% in HSE06 and DD-PBE0, while HISS's scattered by 12%. For 24 of bare vacancies, the root mean square difference was 5% in HSE06 and DD-PBE0, 10% in r²SCAN and 14% in HISS.", "lab_check": "Nothing that this method gives for defects in this film has been checked against measurements. Against six measured amorphous oxides with Sn or Mg, HSE06's gaps were on average 31% too narrow, and HISS's and DD-PBE0's 12 and 15% off (root mean squares). What follows is of the same method in oxides of In, Ga and Zn alone. For H⁺ in crystalline In₂O₃, HSE06's diffusivity at 450 °C was 6 times the measured one, within our bar of 30 times, but its activation energy was 44% (0.21 eV) too high, which misses our bar of 25%. In amorphous InGaZnO₄, HSE06's diffusivity (a geometric mean of eight cells) was off from four measured ones by a factor of 12 (from the logarithms' root mean square), within the bar of 30, being about 12 times too low at 100 °C and 19 times too high at 400. Its activation energy was 54% (0.44 eV) over the slope through those four, which misses the bar of 25%, and the other methods' were 46 to 68% over. The search was widened after the first comparison, in which HSE06 had a factor of 14 and 61%. The four are from one study, by way of a later paper's figure, of films rich in H whose ratio we took to be 1:1:1, and don't lie on one line: deuterium's slope up to 200 °C is 0.89 eV, and H's from 300 °C is 1.29. In crystalline ZnO, where we set no bar as measured slopes disagree, HSE06's diffusivity at 300 °C was about 85 times two measured ones, which traps may lower. Models of films' anneals and transistors' drift that were built on like calculations have missed their tests against measurements.", "cell": {"name": "cell 1", "atoms": "In50 Ge10 O95", "side_Å": 12.62, "film's_density_g/cm³": 6.45, "defects_per_cm³": "5e+20"}, "search": "426 relaxations and 381 tried hops (21 of them in the last stage) gave 303 minima and 274 saddles that were kept. Of those, 8 sites and 14 tops were converged at 540 eV and kept, which in r²SCAN at 300 °C have 82% of the defect's time and 88% of the resistance. The main ones are given.", "lowest_sites": [{"site": "O 95 (In2Ge)", "hydrogen": [{"nearest_O_Å": 0.996, "next_O_Å": 1.74, "between_those_O_Å": 2.73, "nearest_O's_metals": "Ge at 2.05 Å (5 O), In at 2.21 Å (6 O), In at 2.24 Å (7 O)", "Bader_charge_e": 0.62}], "film's_change": {"furthest_move": "O by 0.67 Å", "move_over_0.5_Å": "2 O", "bonds_broken": "1 In–O", "bonds_made": "2 In–O"}, "over_the_lowest_eV": {"r²SCAN": 0.0, "HSE06": 0.02, "DD-PBE0": 0.02, "HISS": 0.03, "HSE06, relaxed": 0.02}, "share_of_the_defect's_time_in_r²SCAN": {"100 °C": "13%", "400 °C": "5%"}}, {"site": "O 110 (In3)", "hydrogen": [{"nearest_O_Å": 0.981, "next_O_Å": 1.86, "between_those_O_Å": 2.67, "nearest_O's_metals": "In at 2.17 Å (6 O), In at 2.23 Å (6 O), In at 2.24 Å (6 O)", "Bader_charge_e": 0.61}], "film's_change": {"furthest_move": "O by 0.31 Å"}, "over_the_lowest_eV": {"r²SCAN": 0.01, "HSE06": 0.04, "DD-PBE0": 0.04, "HISS": 0.09, "HSE06, relaxed": 0.05}, "share_of_the_defect's_time_in_r²SCAN": {"100 °C": "19%", "400 °C": "11%"}}, {"site": "O 102 (In3)", "hydrogen": [{"nearest_O_Å": 0.996, "next_O_Å": 1.61, "between_those_O_Å": 2.59, "nearest_O's_metals": "In at 2.09 Å (5 O), In at 2.12 Å (6 O), In at 2.32 Å (6 O)", "Bader_charge_e": 0.62}], "film's_change": {"furthest_move": "In by 0.70 Å", "move_over_0.5_Å": "1 In", "bonds_broken": "2 In–O", "bonds_made": "1 In–O"}, "over_the_lowest_eV": {"r²SCAN": 0.04, "HSE06": 0.0, "DD-PBE0": 0.0, "HISS": 0.0, "HSE06, relaxed": 0.0}, "share_of_the_defect's_time_in_r²SCAN": {"100 °C": "4%", "400 °C": "3%"}}], "lowest_way_across_in_r²SCAN": {"steps": 16, "sites": "O 82 (In2Ge), O 63 (In4), O 142 (In3), O 76 (In4), O 111 (In4), O 64 (In3), O 103 (In4), O 82 (In2Ge)"}, "limiting_steps": [{"step": "the proton turns on its O", "top": "a saddle", "sites": ["In4"], "H_moves_Å": 1.81, "film's_change": {"furthest_move": "O by 0.50 Å", "bonds_broken": "1 In–O"}, "hydrogen": [{"nearest_O_Å": 0.977, "next_O_Å": 2.07, "between_those_O_Å": 3.0, "nearest_O's_metals": "In at 2.22 Å (6 O), In at 2.27 Å (6 O), In at 2.63 Å (5 O)", "Bader_charge_e": 0.56}], "atoms_within_3.5_Å_of_the_moving_H_xyz": "H 0.00 0.00 0.00; O -0.56 -0.70 0.39; O 0.52 1.91 -0.61; O 2.13 -0.64 -0.08; In -0.99 -1.18 -1.73; In 1.19 -0.99 1.80; In -0.84 2.02 0.92; O 0.85 1.22 2.09; O -1.51 0.95 -1.91; In 2.50 1.27 -0.97; O 0.77 -2.39 -1.67; Ge -0.27 2.17 -2.27; Ge 2.47 -1.74 -1.48; O -2.90 1.63 0.58; O -3.13 -1.12 -0.98", "imaginary_wavenumber_cm⁻¹": 85, "over_the_lowest_site_eV": {"r²SCAN": 0.8, "HSE06": 0.74, "DD-PBE0": 0.74, "HISS": 0.69, "HSE06, relaxed": 0.75}, "prefactor_from_r²SCAN's_lowest_site_THz": {"100 °C": 6.8, "200 °C": 7.5, "300 °C": 8.1, "400 °C": 8.6}, "share_of_the_network's_resistance_in_r²SCAN": {"100 °C": "39%", "400 °C": "26%"}}, {"step": "the proton turns on its O", "top": "a saddle", "sites": ["In4"], "H_moves_Å": 1.83, "film's_change": {"furthest_move": "O by 0.51 Å", "move_over_0.5_Å": "1 O", "bonds_made": "1 In–O"}, "hydrogen": [{"nearest_O_Å": 0.978, "next_O_Å": 2.06, "between_those_O_Å": 2.99, "nearest_O's_metals": "In at 2.20 Å (6 O), In at 2.27 Å (6 O), In at 2.64 Å (5 O)", "Bader_charge_e": 0.56}], "atoms_within_3.5_Å_of_the_moving_H_xyz": "H 0.00 0.00 0.00; O -0.56 -0.71 0.37; O 0.50 1.90 -0.61; O 2.12 -0.65 -0.10; In -0.99 -1.17 -1.74; In 1.18 -1.00 1.79; In -0.86 2.01 0.92; O 0.83 1.21 2.09; O -1.53 0.95 -1.91; In 2.48 1.26 -0.98; O 0.77 -2.39 -1.71; Ge -0.30 2.18 -2.27; O -2.92 1.61 0.59; Ge 2.47 -1.76 -1.49; O -3.13 -1.13 -0.99", "imaginary_wavenumber_cm⁻¹": 83, "over_the_lowest_site_eV": {"r²SCAN": 0.82, "HSE06": 0.77, "DD-PBE0": 0.77, "HISS": 0.78, "HSE06, relaxed": 0.78}, "prefactor_from_r²SCAN's_lowest_site_THz": {"100 °C": 8.4, "200 °C": 9.2, "300 °C": 9.7, "400 °C": 10.0}, "share_of_the_network's_resistance_in_r²SCAN": {"100 °C": "25%", "400 °C": "22%"}}, {"step": "the proton moves to another O", "top": "a saddle", "sites": ["In3", "In4"], "H_moves_Å": 2.65, "film's_change": {"furthest_move": "O by 0.62 Å", "move_over_0.5_Å": "1 O and 1 In", "bonds_broken": "2 In–O", "bonds_made": "3 In–O and 1 Ge–O"}, "hydrogen": [{"nearest_O_Å": 1.217, "next_O_Å": 1.23, "between_those_O_Å": 2.44, "nearest_O's_metals": "In at 2.13 Å (5 O), In at 2.19 Å (6 O), In at 2.38 Å (6 O)", "Bader_charge_e": 0.6}], "atoms_within_3.5_Å_of_the_moving_H_xyz": "H 0.00 0.00 0.00; O 0.51 1.06 0.29; O -0.49 -1.10 -0.23; In 1.02 -1.78 1.08; In -1.46 1.61 0.88; In 0.64 1.59 -1.83; O -1.69 1.64 -1.28; O 0.04 -0.93 2.74; O -0.39 -0.04 -2.95; O 2.28 0.20 -2.06; O 2.72 -0.51 1.41; In -0.32 -2.08 -2.46; In -2.05 -2.56 0.13; In 2.51 1.57 1.47; O -3.08 0.43 1.46", "imaginary_wavenumber_cm⁻¹": 924, "over_the_lowest_site_eV": {"r²SCAN": 1.01, "HSE06": 1.05, "DD-PBE0": 1.07, "HISS": 1.22, "HSE06, relaxed": 1.04}, "prefactor_from_r²SCAN's_lowest_site_THz": {"100 °C": 12000.0, "200 °C": 4500.0, "300 °C": 2600.0, "400 °C": 1800.0}, "share_of_the_network's_resistance_in_r²SCAN": {"100 °C": "22%", "400 °C": "14%"}}, {"step": "the proton moves to another O", "top": "a saddle", "sites": ["In4", "In2Ge"], "H_moves_Å": 2.22, "film's_change": {"furthest_move": "O by 0.78 Å", "move_over_0.5_Å": "2 O and 1 In", "bonds_broken": "1 In–O", "bonds_made": "2 In–O"}, "hydrogen": [{"nearest_O_Å": 1.193, "next_O_Å": 1.3, "between_those_O_Å": 2.43, "nearest_O's_metals": "Ge at 1.91 Å (5 O), In at 2.26 Å (5 O), In at 2.31 Å (6 O)", "Bader_charge_e": 0.59}], "atoms_within_3.5_Å_of_the_moving_H_xyz": "H 0.00 0.00 0.00; O 0.54 -0.21 -1.04; O -0.79 0.64 0.80; In -1.28 1.19 -1.25; O 1.86 1.55 0.41; O 1.01 -1.02 2.09; Ge 2.34 0.44 -0.93; In 0.87 1.12 2.23; In -0.75 -2.17 1.65; O 0.80 -2.86 0.16; O -2.47 -1.62 0.60; Ge 2.09 -1.98 1.07; O -2.11 -0.62 -2.25; O 3.08 -0.93 0.07; In 1.13 -1.93 -2.39; In -2.93 0.28 1.45", "imaginary_wavenumber_cm⁻¹": 1086, "over_the_lowest_site_eV": {"r²SCAN": 0.91, "HSE06": 0.92, "DD-PBE0": 0.93, "HISS": 1.03, "HSE06, relaxed": 0.91}, "prefactor_from_r²SCAN's_lowest_site_THz": {"100 °C": 2700.0, "200 °C": 1000.0, "300 °C": 590.0, "400 °C": 410.0}, "share_of_the_network's_resistance_in_r²SCAN": {"100 °C": "1%", "400 °C": "1%"}, "sets_the_barrier_in": ["HSE06", "DD-PBE0", "HISS", "HSE06, relaxed"]}, {"step": "the proton moves to another O, with its O–H bond whole at the top", "top": "a saddle", "sites": ["In4", "In2Ge"], "H_moves_Å": 1.17, "film's_change": {"furthest_move": "O by 0.85 Å", "move_over_0.5_Å": "3 O", "bonds_broken": "1 In–O and 1 Ge–O", "bonds_made": "1 In–O"}, "hydrogen": [{"nearest_O_Å": 0.999, "next_O_Å": 1.7, "between_those_O_Å": 2.6, "nearest_O's_metals": "In at 2.19 Å (6 O), In at 2.20 Å (5 O), In at 2.23 Å (5 O)", "Bader_charge_e": 0.62}], "atoms_within_3.5_Å_of_the_moving_H_xyz": "H 0.00 0.00 0.00; O -0.66 -0.15 -0.73; O 1.59 0.37 0.46; In 0.66 2.22 0.59; O -0.98 -0.59 2.16; In -0.77 -2.33 -0.77; In 0.25 0.69 -2.58; O -1.64 1.97 0.91; In 2.50 -1.08 -0.72; In -2.42 1.16 -0.94; O 0.77 2.41 -1.59; O 1.26 -2.72 -0.97; O 1.82 -0.59 -2.69; In 0.73 -1.26 3.08; O -0.50 -3.20 1.22", "imaginary_wavenumber_cm⁻¹": 162, "over_the_lowest_site_eV": {"r²SCAN": 0.94, "HSE06": 0.88, "DD-PBE0": 0.86, "HISS": 0.76, "HSE06, relaxed": 0.88}, "prefactor_from_r²SCAN's_lowest_site_THz": {"100 °C": 4.8, "200 °C": 5.1, "300 °C": 5.3, "400 °C": 5.5}, "share_of_the_network's_resistance_in_r²SCAN": {"100 °C": "0%", "400 °C": "0%"}, "sets_the_barrier_in": ["r²SCAN"]}], "long-range_barrier_eV": {"r²SCAN": 0.94, "HSE06": 0.92, "DD-PBE0": 0.93, "HISS": 1.03, "HSE06, relaxed": 0.92}, "its_range_across_methods": {"eV": 0.12, "percent_of_their_mean": 12}, "that_barrier_plus_the_lowest_site's_formation_energy_eV": {"r²SCAN": -0.26, "HSE06": -0.17, "DD-PBE0": 0.17, "HISS": 0.25, "HSE06, relaxed": -0.15}, "level_(+1/−1)_between_the_lowest_forms,_with_H⁻_alone_at_−1,_from_the_conduction_edge_eV": {"r²SCAN": 1.31, "HSE06": 1.18, "DD-PBE0": 0.84, "HISS": 0.77, "HSE06, relaxed": 1.15}, "that_level_with_the_lower_of_H⁻_and_a_hydroxyl_beside_two_trapped_electrons_eV": {"r²SCAN": 0.89, "HSE06": 0.74, "DD-PBE0": 0.42, "HISS": 0.48, "HSE06, relaxed": 0.65}, "methods_agree_on_that_one's_sign": true, "note_on_it": "In r²SCAN and HSE06 it rests on a shallow trap, whose electrons the band may take in a larger cell.", "diffusivity": {"100 °C": {"log10_of_D_in_cm²/s": {"r²SCAN": -13.1, "HSE06": -12.7, "DD-PBE0": -12.7, "HISS": -13.3, "HSE06, relaxed": -12.5}, "range_in_decades": 0.8, "log10_of_D_at_the_edge": "the same", "proton's_over_deuteron's_in_r²SCAN": 1.7}, "200 °C": {"log10_of_D_in_cm²/s": {"r²SCAN": -10.9, "HSE06": -10.4, "DD-PBE0": -10.5, "HISS": -10.9, "HSE06, relaxed": -10.4}, "range_in_decades": 0.6, "log10_of_D_at_the_edge": "the same", "proton's_over_deuteron's_in_r²SCAN": 1.4}, "300 °C": {"log10_of_D_in_cm²/s": {"r²SCAN": -9.4, "HSE06": -9.0, "DD-PBE0": -9.1, "HISS": -9.4, "HSE06, relaxed": -9.0}, "range_in_decades": 0.4, "log10_of_D_at_the_edge": "the same", "proton's_over_deuteron's_in_r²SCAN": 1.3}, "400 °C": {"log10_of_D_in_cm²/s": {"r²SCAN": -8.4, "HSE06": -8.0, "DD-PBE0": -8.1, "HISS": -8.3, "HSE06, relaxed": -8.0}, "range_in_decades": 0.4, "log10_of_D_at_the_edge": "the same", "proton's_over_deuteron's_in_r²SCAN": 1.2}}, "Arrhenius_fit_of_D": {"activation_energy_eV": {"r²SCAN": 0.79, "HSE06": 0.77, "DD-PBE0": 0.78, "HISS": 0.83, "HSE06, relaxed": 0.74}, "log10_of_D0_in_cm²/s": {"r²SCAN": -2.5, "HSE06": -2.2, "DD-PBE0": -2.2, "HISS": -2.1, "HSE06, relaxed": -2.5}}, "notes": ["The defect was undone at 58 minima of charge +1, and the film gained under 0.05 eV at each.", "At 1 of these sites and saddles the modes failed, or didn't suit a minimum or a saddle, so the others' stand in.", "The last stage ended with some hops still worth trying."], "run_times": ["rough r²SCAN relaxations of a search, in our DFT code, 64 runs (155 atoms): 36 to 417 s each on 4 vCPUs (AMD EPYC, Intel Xeon).", "rough r²SCAN searches for saddles, from guesses or nudged elastic bands, with their descents, in our DFT code, 381 runs (156 atoms): 82 to 4,207 s each on 4 vCPUs (AMD EPYC, Intel Xeon).", "r²SCAN relaxation and single point, in our DFT code, 8 runs (156 atoms): 126 to 416 s each on 8 vCPUs (AMD EPYC, Intel Xeon).", "single points in HSE06, DD-PBE0, HISS, with the search for lower states, in our DFT code, 8 runs (156 atoms): 702 to 1,341 s each on 16 vCPUs (AMD EPYC, Intel Xeon).", "HSE06 relaxation and single point, in our DFT code, 4 runs (156 atoms): 302 to 889 s each on 16 vCPUs (AMD EPYC, Intel Xeon).", "the whole cell's rough r²SCAN force constants, by finite differences, in our DFT code, 13 runs (156 atoms): 112 to 190 s each on one H100.", "HSE06 relaxation and single point, in our DFT code, 4 runs (156 atoms): 24 to 26 s each on one H100.", "single points in HSE06, DD-PBE0, HISS, with the search for lower states, in our DFT code, 14 runs (156 atoms): 37 to 71 s each on one H100.", "the whole cell's rough r²SCAN force constants, by finite differences, in our DFT code, 9 runs (156 atoms): 1,862 to 3,364 s each on 16 vCPUs (AMD EPYC, Intel Xeon).", "r²SCAN saddle search and single point, in our DFT code, 14 runs (156 atoms): 157 to 737 s each on 8 vCPUs (AMD EPYC, Intel Xeon).", "HSE06 saddle search and single point, in our DFT code, 5 runs (156 atoms): 700 to 1,827 s each on 16 vCPUs (AMD EPYC, Intel Xeon).", "HSE06 saddle search and single point, in our DFT code, 9 runs (156 atoms): 27 to 35 s each on one H100.", "the molecule H₂ in each method, in our DFT code (2 atoms): 46 s on one H200."]}